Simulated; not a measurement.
{"formula": "CaAg2ZnF8", "space_group": "P-1", "property": "infrared spectrum", "method": {"name": "r²SCAN, from the harmonic vibrations at Γ and the Born charges, with those charges from Berry phases, and with the electronic permittivity in HSE06", "program": "dft", "known_error": "In our tests of r²SCAN on 200 measured infrared and Raman lines of 41 crystals, half of the frequencies were within 1.6% and nine in ten within 7%, soft ones worst, but no intensity was compared with a measurement; none of those tests was on a magnet."}, "notes": ["In our tests HSE06's electronic permittivity was 5% below the measured one in MnO, and 7 to 25% below PBEsol+U's in four oxides.", "By symmetry, the optical modes are 15Ag, seen in Raman spectra alone; and 18Au, seen in infrared spectra alone.", "Only a few kinds of bond are examined in naming a mode's motion, so it may also stretch others.", "The lines are at their harmonic, transverse frequencies. Stability away from Γ wasn't calculated. Intensities are areas, averaged over directions and for a mole of the formula as it's written. A relative one has the largest as 100, and is null where symmetry forbids the line. Only the main shares of the kinetic energy are given.", "The remaining notes are on the crystal's structure and ground state.", "r²SCAN can choose the wrong magnetic order, or give one to a crystal that really has none."], "caution": "The crystal's structure or ground state is in some doubt; see the notes after the results.", "values": {"infrared_active_lines": 18, "strongest_line_cm-1": 373, "its_intensity_km_per_mol": 866, "total_intensity_km_per_mol": 3086, "highest_polar_longitudinal_frequency_cm-1": 553, "lines": [{"frequency_cm-1": 34, "symmetry": "Ag", "relative_intensity": null, "raman_active": true, "kinetic_energy": "F 100%"}, {"frequency_cm-1": 67, "symmetry": "Au", "relative_intensity": 4, "raman_active": false, "kinetic_energy": "F 74%, Ca 23%"}, {"frequency_cm-1": 96, "symmetry": "Ag", "relative_intensity": null, "raman_active": true, "kinetic_energy": "Ag 92%"}, {"frequency_cm-1": 103, "symmetry": "Ag", "relative_intensity": null, "raman_active": true, "kinetic_energy": "Ag 57%, F 43%"}, {"frequency_cm-1": 105, "symmetry": "Au", "relative_intensity": 2, "raman_active": false, "kinetic_energy": "Ag 38%, Zn 26%, F 22%"}, {"frequency_cm-1": 112, "symmetry": "Au", "relative_intensity": 0, "raman_active": false, "kinetic_energy": "F 51%, Ca 27%, Zn 21%"}, {"frequency_cm-1": 141, "symmetry": "Au", "relative_intensity": 8, "raman_active": false, "kinetic_energy": "F 51%, Zn 28%"}, {"frequency_cm-1": 142, "symmetry": "Ag", "relative_intensity": null, "raman_active": true, "kinetic_energy": "Ag 61%, F 39%"}, {"frequency_cm-1": 144, "symmetry": "Au", "relative_intensity": 10, "raman_active": false, "kinetic_energy": "F 60%, Zn 28%"}, {"frequency_cm-1": 155, "symmetry": "Au", "relative_intensity": 2, "raman_active": false, "kinetic_energy": "F 98%"}, {"frequency_cm-1": 157, "symmetry": "Ag", "relative_intensity": null, "raman_active": true, "kinetic_energy": "F 78%, Ag 22%"}, {"frequency_cm-1": 159, "symmetry": "Au", "relative_intensity": 14, "raman_active": false, "kinetic_energy": "F 56%, Ag 23%"}, {"frequency_cm-1": 164, "symmetry": "Ag", "relative_intensity": null, "raman_active": true, "kinetic_energy": "F 76%, Ag 24%"}, {"frequency_cm-1": 199, "symmetry": "Au", "relative_intensity": 17, "raman_active": false, "kinetic_energy": "F 57%, Zn 27%"}, {"frequency_cm-1": 202, "symmetry": "Ag", "relative_intensity": null, "raman_active": true, "kinetic_energy": "F 100%"}, {"frequency_cm-1": 221, "symmetry": "Au", "relative_intensity": 5, "raman_active": false, "kinetic_energy": "Ag 34%, Zn 28%, Ca 26%"}, {"frequency_cm-1": 226, "symmetry": "Ag", "relative_intensity": null, "raman_active": true, "kinetic_energy": "F 100%"}, {"frequency_cm-1": 241, "symmetry": "Ag", "relative_intensity": null, "raman_active": true, "kinetic_energy": "F 100%"}, {"frequency_cm-1": 250, "symmetry": "Au", "relative_intensity": 0, "raman_active": false, "kinetic_energy": "Ca 38%, Zn 38%, F 24%"}, {"frequency_cm-1": 268, "symmetry": "Ag", "relative_intensity": null, "raman_active": true, "kinetic_energy": "F 94%"}, {"frequency_cm-1": 290, "symmetry": "Au", "relative_intensity": 3, "raman_active": false, "kinetic_energy": "F 84%"}, {"frequency_cm-1": 292, "symmetry": "Au", "relative_intensity": 13, "raman_active": false, "kinetic_energy": "F 68%, Zn 19%"}, {"frequency_cm-1": 303, "symmetry": "Au", "relative_intensity": 53, "raman_active": false, "kinetic_energy": "F 41%, Ca 31%, Ag 16%"}, {"frequency_cm-1": 308, "symmetry": "Ag", "relative_intensity": null, "raman_active": true, "kinetic_energy": "F 95%"}, {"frequency_cm-1": 325, "symmetry": "Au", "relative_intensity": 16, "raman_active": false, "kinetic_energy": "F 60%, Ca 31%"}, {"frequency_cm-1": 342, "symmetry": "Ag", "relative_intensity": null, "raman_active": true, "kinetic_energy": "F 99%", "motion": "stretches Ag–F"}, {"frequency_cm-1": 367, "symmetry": "Ag", "relative_intensity": null, "raman_active": true, "kinetic_energy": "F 82%, Ag 18%", "motion": "stretches Ag–F"}, {"frequency_cm-1": 373, "symmetry": "Au", "relative_intensity": 100, "raman_active": false, "kinetic_energy": "F 83%, Ag 15%", "motion": "stretches Ag–F"}, {"frequency_cm-1": 378, "symmetry": "Au", "relative_intensity": 15, "raman_active": false, "kinetic_energy": "F 89%", "motion": "stretches Ag–F"}, {"frequency_cm-1": 442, "symmetry": "Au", "relative_intensity": 63, "raman_active": false, "kinetic_energy": "F 86%", "motion": "stretches Ag–F"}, {"frequency_cm-1": 454, "symmetry": "Au", "relative_intensity": 29, "raman_active": false, "kinetic_energy": "F 88%", "motion": "stretches Ag–F and Zn–F"}, {"frequency_cm-1": 460, "symmetry": "Ag", "relative_intensity": null, "raman_active": true, "kinetic_energy": "F 89%", "motion": "stretches Ag–F"}, {"frequency_cm-1": 486, "symmetry": "Ag", "relative_intensity": null, "raman_active": true, "kinetic_energy": "F 97%", "motion": "stretches Ag–F and Zn–F"}]}, "structure": {"cell": {"a": 4.953, "b": 4.991, "c": 6.961, "alpha": 85.97, "beta": 86.69, "gamma": 87.41}, "sites": [["Ag", "2i", 0.4889, 0.4889, 0.2632], ["Ca", "1a", 0, 0, 0], ["Zn", "1b", 0, 0, 0.5], ["F", "2i", 0.1821, 0.8012, 0.732], ["F", "2i", 0.1847, 0.8038, 0.2732], ["F", "2i", 0.2843, 0.267, 0.4855], ["F", "2i", 0.3189, 0.2993, 0.9709]], "relaxed_in": "r²SCAN", "starting_structure": "a calculated one from the Alexandria database"}, "ground_state": {"method": "r²SCAN", "program": "dft", "energy_above_hull_meV_per_atom": 57, "magnetic_order": "antiferromagnetic"}, "notes_on_the_results": {"notes": ["The Born charges, as means over directions and each element's atoms, are 2.13 for Ag, 2.62 for Ca, 2.53 for Zn and −1.17 for F. A line's dipole needn't follow from the mean Born charges, since their principal values run from 1.46 to 2.50 for Ag and from −1.99 to −0.56 for F.", "The remaining notes are on the crystal's structure and ground state.", "Without a U, the gap in r²SCAN of a compound with moments on an open d shell can be several times too narrow."]}, "run_times": {"this_property": ["r²SCAN finite-difference Γ-point phonons with their ground state (24 atoms, 80 k-points, spin-polarised): 17 min on 16 vCPUs (Intel Xeon).", "r²SCAN single point with Berry-phase polarisation, 37 runs (24 atoms, 192 k-points, spin-polarised): 23 s to 4.0 min each on 16 vCPUs, summing to 46 min.", "HSE06 single point (24 atoms, 30 k-points, spin-polarised): 39 s on 16 vCPUs (AMD EPYC).", "HSE06 DFPT permittivity and Born charges with their ground state (24 atoms, 30 k-points, further k-points of its own for the field's response, spin-polarised): 17 min on 32 vCPUs (Intel Xeon).", "Together these used 26 vCPU-hours."]}}